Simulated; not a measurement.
{"formula": "Na2GeOSe2", "space_group": "Cmc2_1", "property": "refractive index and optical absorption", "method": {"name": "r²SCAN by independent particles, moved to HSE06's gap, without excitons, local fields, phonons or spin–orbit coupling", "program": "dft", "known_error": "In our tests on 54 crystals with direct gaps over 1.2 eV, it missed the refractive index measured below the gap by 3% on average, while Abbe numbers were about a quarter too high, and absorption near the edge was often only half the measured."}, "notes": ["The onsets share the error of HSE06's gap. In our tests on 150 semiconductors to which it gave 1 to 4 eV, HSE06 missed the measured gap by 0.3 eV on average, and was up to about 1 eV too narrow in ionic ones.", "Coordinates of k are in the reciprocal axes of the conventional cell.", "The remaining notes are on the crystal's structure and ground state.", "The gap in r²SCAN is typically 20 to 30% too narrow, by our tests."], "structure": {"cell": {"a": 14.121, "b": 6.939, "c": 5.642}, "sites": [["Na", "8b", 0.1418, 0.2048, 0], ["Ge", "4a", 0, 0.3721, 0.4235], ["O", "4a", 0, 0.4037, 0.0948], ["Se", "8b", 0.1427, 0.2277, 0.5017]], "relaxed_in": "r²SCAN", "starting_structure": "a calculated one, made by putting other elements into a structure from the Materials Project or the Crystallography Open Database and relaxing it with the learned potential PET-OMat"}, "values": {"refractive_index_at_long_wavelengths": 2.0, "electronic_permittivity": 4.0, "refractive_index_at_589_nm": 2.09, "refractive_index_at_589_nm_by_polarisation": {"along a": 2.31, "along b": 1.99, "along c": 1.95}, "birefringence_at_long_wavelengths": 0.291, "birefringence_at_589_nm": 0.351, "abbe_number": 14, "onset_of_direct_absorption_at_1_per_μm_eV": 3.22, "onset_above_band_gap_eV": 0.47, "onset_of_direct_absorption_at_10_per_μm_eV": 3.75, "direct_absorption_at_589_nm_per_μm": 0, "efficiency_of_an_ideal_solar_cell_0.5_μm_thick_by_direct_absorption_percent": 2.3}, "ground_state": {"method": "r²SCAN", "program": "dft", "energy_above_hull_meV_per_atom": 19, "magnetic_order": "none"}, "notes_on_the_results": {"notes": ["Every transition is moved up by 0.58 eV, which makes the least direct gap 3.15 eV, as in HSE06. The band gap in HSE06 is 2.75 eV, and without phonons nothing is absorbed between the two.", "The transition across r²SCAN's least direct gap, at a point near k = (0.09, 0, 0), is weak: its Kane energy 2|p|²/m is 0.85 eV, as a mean over polarisations (0.00 along a, 2.5 along b and 0.00 along c). The first transition at that point whose mean Kane energy is 1 eV or more lies 0.16 eV higher.", "Some polarisation reaches 1 per μm at 3.16 eV, and at 3.43 eV all of them do, a spread of 0.27 eV. By axis, it is first reached at 3.43 eV along a, 3.16 eV along b and 3.29 eV along c.", "Up to 10 eV, the mean ε₂, smoothed by 0.1 eV, has peaks of 2.4 at 4.4 eV, 5.8 at 6.5 eV, 5.5 at 7.2 eV and 5.9 at 8.1 eV.", "Sunlight (AM1.5G) offers 3.5 mA/cm² above the band gap of 2.75 eV, of which a film 500 nm thick on a mirror, with no reflection at its front, absorbs 1.0 by direct transitions. With only the radiative loss of a perfect absorber with that gap, a film's efficiency would be 2.3%. With so indirect a gap a real film also absorbs with a phonon's help, as silicon does, and could be far more efficient."]}, "run_times": {"this_property": ["HSE06 single point with band energies (12 atoms, 36 k-points, bands at 2 k-points): 21 s on 16 vCPUs (AMD EPYC).", "r²SCAN single point with independent-particle optics (12 atoms, 75 k-points, 122 bands, k·p interpolation between the k-points): 2.1 min on 4 vCPUs (Intel Xeon).", "r²SCAN single point with independent-particle optics (12 atoms, 75 k-points, 1 k-point for the optics, 24 empty bands): 34 s on 4 vCPUs (Intel Xeon).", "Together these used 16 vCPU-minutes."]}}